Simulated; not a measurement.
{"formula": "PbZrO3", "space_group": "Amm2", "property": "surface energy and band edges", "of": {"face": "(0 1 0)", "termination": "O, with PbZrO at 1.38 Å beneath it as cut"}, "method": {"name": "r²SCAN on a slab, with HSE06 for the band edges that are marked so", "program": "dft", "known_error": "In our tests on ten faces, ionisation energies were on average 0.4 eV off in HSE06 and 0.8 in r²SCAN, and up to 1.1 and 1.7 too low (MgO), and seven faces' affinities 0.3 and 0.4 eV off on average, and up to 0.9 and 1.2; the surface energy is untested."}, "notes": ["The band edges are the crystal's own, and leave out the face's states in the gap.", "The cut parts a slightly buckled plane of atoms, and a face that ends in the whole plane can have very different values.", "The cut breaks 8.0 Zr–O (2.02 Å) bonds per nm², for the two new faces together.", "The slab is bare and stoichiometric. A learned potential (PET-OMat) chose its cut and starting positions, from which r²SCAN relaxed it, with its middle held. A reconstruction may have been missed.", "The remaining notes are on the crystal's structure and ground state.", "A real form can lie above another if it is made at high pressure or temperature. DFT can also misrank two forms, as r²SCAN puts rutile above anatase, and hcp Co above bcc.", "The gap in r²SCAN is typically 20 to 30% too narrow, by our tests.", "With spin–orbit coupling a gap in r²SCAN is usually too narrow, so it needn't be nearer the real one than the gap without."], "caution": "Some of these results are doubtful; see the notes after them.", "structure": {"cell": {"a": 4.134, "b": 5.894, "c": 6.024}, "sites": [["Pb", "2a", 0, 0, 0], ["Zr", "2b", 0.5, 0, 0.4408], ["O", "2a", 0, 0, 0.389], ["O", "4e", 0.5, 0.2342, 0.1516]], "relaxed_in": "r²SCAN", "starting_structure": "a calculated one from the Materials Project", "slab": {"atoms": 35, "thickness_A": 20.6, "surface_cell": {"a": 4.13, "b": 6.02, "gamma": 90.0}}}, "values": {"surface_energy_J_per_m2": 1.08, "ionisation_energy_eV": 4.35, "electron_affinity_eV": 1.23, "ionisation_energy_hse06_eV": 4.64, "electron_affinity_hse06_eV": 0.95, "gap_at_face_eV": 2.38, "empty_surface_states_below_conduction_bottom_eV": 0.74, "tensile_surface_stress_averaged_over_directions_N_per_m": 0.6, "outer_atoms_move_out_from_slab_middle_A": {"O": 0.51}}, "ground_state": {"method": "r²SCAN", "program": "dft", "energy_above_hull_meV_per_atom": 41, "magnetic_order": "none"}, "notes_on_the_results": {"notes": ["Relaxing moves Pb atoms by up to 3.2 Å, so the values are of a face that has rearranged, and may no longer end as it was cut.", "The values leave out spin–orbit coupling, which takes the crystal's gap from 3.12 to 2.84 eV, and can move both band edges.", "The remaining notes are on the crystal's structure and ground state.", "Another structure of this formula, a measured one (COD 2003071) in space group Pbam, lies 8 meV per atom below the crystal."]}, "run_times": {"this_property": ["The learned potential PET-OMat, first guess at the structure, which DFT may not use (5 atoms): 10 s on 4 vCPUs (AMD EPYC).", "The learned potential PET-OMat, screening and relaxations of candidate slabs, 4 runs (at most 128 atoms): from 64 s (1 face) to 3.2 min (12 faces) on 16 vCPUs, summing to 7.0 min.", "r²SCAN single point, 17 runs: from 3 s (5 atoms, 150 k-points) to 98 s (10 atoms, 1,456 k-points) on 4 vCPUs, summing to 9.2 min.", "r²SCAN single point, 7 runs: from 28 s (35 atoms, 20 k-points, cell with vacuum) to 3.6 min (70 atoms, 70 k-points, cell with vacuum) on 16 vCPUs, summing to 9.8 min.", "r²SCAN single point (60 atoms, 91 k-points, cell with vacuum): 7 s on one H100 GPU.", "r²SCAN relaxation in a fixed cell, 2 runs (16 k-points, cell with vacuum): 33 s (20 atoms, 7 steps) and 41 s (30 atoms, 8 steps) on 4 vCPUs.", "r²SCAN relaxation in a fixed cell, 4 runs (cell with vacuum): from 19 s (25 atoms, 12 k-points, 6 steps) to 50 s (60 atoms, 8 k-points, 10 steps) on 16 vCPUs, summing to 2.0 min.", "r²SCAN single point with band energies, 3 runs (cell with vacuum): from 18 s (30 atoms, 25 k-points, bands at 34 k-points) to 90 s (60 atoms, 15 k-points, bands at 35 k-points) on 16 vCPUs (AMD EPYC), summing to 2.4 min.", "r²SCAN single point with band energies, 2 runs (5 atoms, bands at 1 k-point): 5 s (105 k-points) and 5 s (5×5×5 k-mesh) on 4 vCPUs (AMD EPYC).", "HSE06 single point with band energies (5 atoms, 105 k-points, bands at 5 k-points): 9 s on 16 vCPUs (Intel Xeon).", "HSE06 single point, 3 runs (cell with vacuum): from 56 s (20 atoms, 9 k-points) to 6.4 min (40 atoms, 6 k-points) on 16 vCPUs (AMD EPYC), summing to 9.0 min.", "Together these used 8.8 vCPU-hours and 7 s of an H100.", "These runs were for 6 cuts of its faces together."]}}